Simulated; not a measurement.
{"formula": "BaCuBi3", "space_group": "Pmn2_1", "property": "relaxed structure and formation energy", "method": {"name": "r²SCAN+rVV10", "program": "dft"}, "notes": ["The values with spin–orbit coupling rest on a further run, with no atom moved. All the others leave it out.", "The hull is built from a list of measured and predicted phases of these elements, in the same method. Most of those were relaxed by a learned potential and then loosely by DFT, which in a few left the potential's cell as it was.", "In our tests the cohesive energies of 22 transition metals missed by 0.4 eV per atom on average, and a compound carries its elements' errors in proportion.", "Without spin–orbit coupling, which lowers free atoms of Tl, Pb, Bi and Po, the cohesive energy is too high.", "The states at the Fermi level are averaged over about 0.1 eV.", "A label such as Bi1 counts that element's sites, in the structure's order.", "The formation energy is relative to bcc Ba, fcc Cu and rhombohedral Bi.", "Our list of phases has no other structure of this formula, so none was compared."], "values": {"formation_energy_eV_per_atom": -0.359, "energy_above_hull_meV_per_atom": 131, "cohesive_energy_eV_per_atom": 3.16, "band_gap_eV": 0.0, "states_at_fermi_level_per_eV_per_atom": 0.49, "unenhanced_sommerfeld_coefficient_mJ_per_K2_per_mol_of_atoms": 1.15, "density_g_per_cm3": 9.09, "volume_Å3_per_atom": 30.26, "magnetic_order": "none", "formation_energy_with_spin_orbit_eV_per_atom": -0.365, "band_gap_with_spin_orbit_eV": 0.0, "states_at_fermi_level_with_spin_orbit_per_eV_per_atom": 0.48, "dimensions_of_bonding": 3, "is_polar": true, "nearest_neighbours_Å": {"Cu–Bi": 2.62, "Ba–Bi": 3.39}, "neighbours": {"Ba": "12 Bi at 3.39 to 4.13 Å and 4 Cu (1 at 3.51, 1 at 3.95 and 2 at 4.08 Å)", "Cu": "5 Bi (1 at 2.62, 2 at 2.75 and 2 at 2.80 Å) and 2 Ba at 3.51 and 3.95 Å", "Bi1": "1 Cu at 2.62 Å, 4 Bi (2 at 3.38 and 2 at 3.59 Å) and 4 Ba (1 at 3.39, 2 at 3.54 and 1 at 4.04 Å)", "Bi2": "2 Cu at 2.75 and 2.80 Å (132° apart), 4 Bi at 3.38 to 3.60 Å and 4 Ba at 3.68 to 4.13 Å [3 more Bi at 3.93 to 4.10 Å]"}, "lowest_mixture_of_other_formulas": [{"formula": "BaBi2", "space_group": "P2_1/m", "share_of_atoms": 0.6, "formation_energy_eV_per_atom": -0.817, "structure_is_by_analogy": true}, {"formula": "Bi", "share_of_atoms": 0.2}, {"formula": "Cu", "share_of_atoms": 0.2}], "energy_above_that_mixture_meV_per_atom": 131}, "structure": {"cell": {"a": 6.992, "b": 6.537, "c": 6.621}, "sites": [["Ba", "2a", 0, 0.1582, 0], ["Cu", "2a", 0, 0.6202, 0.2714], ["Bi", "2a", 0, 0.901, 0.5547], ["Bi", "4b", 0.2424, 0.3381, 0.4595]], "relaxed_in": "r²SCAN+rVV10", "before_relaxation": {"source": "a calculated one from the Alexandria database", "space_group": "Pmn2_1", "cell": {"a": 7.065, "b": 6.672, "c": 6.714}, "sites": [["Ba", "2a", 0, 0.1659, 0], ["Cu", "2a", 0, 0.619, 0.2763], ["Bi", "2a", 0, 0.8945, 0.5645], ["Bi", "4b", 0.2443, 0.3331, 0.4618]]}}, "notes_on_the_results": {"notes": ["DFT reaches this structure both by itself and after a learned potential has taken the relaxation's first steps. No distortion of lower symmetry was looked for, except any that an order of spins or orbitals brings, so the crystal may be unstable against one.", "No moments survive from a start with parallel spins."], "on_the_method": {"known_error": "On compounds with a large volume per atom in our tests, it missed measured formation enthalpies by 0.06 eV per atom and volumes by 1.7% on average. Its competing phases and elements may have used any of our builds. Put on one zero, their energies agreed within 0.13 meV per atom in nine of ten, but about one magnetic run in fifty ended in another state."}}, "run_times": {"relaxation_and_ground_state": ["The learned potential PET-MAD, first guess at the structure, which DFT may not use (10 atoms): 15 s on 4 vCPUs (Intel Xeon).", "r²SCAN+rVV10 single point, 3 runs (10 atoms): from 29 s (120 k-points, light settings) to 47 s (36 k-points, spin-polarised) on 4 vCPUs (Intel Xeon), summing to 2.0 min.", "r²SCAN+rVV10 single point, 2 runs (10 atoms): 7 s (120 k-points, spin-polarised, light settings) and 18 s (300 k-points) on 16 vCPUs.", "r²SCAN+rVV10 relaxation, 2 runs (10 atoms): 17 s (54 k-points, 5 steps) and 30 s (128 k-points, 8 steps) on 16 vCPUs (Intel Xeon).", "r²SCAN+rVV10 single point with band energies (10 atoms, 150 k-points, bands at 158 k-points): 43 s on 16 vCPUs (Intel Xeon).", "r²SCAN+rVV10 single point with density of states (10 atoms, 90 k-points, 720-point k-mesh for the density of states): 37 s on 16 vCPUs (Intel Xeon).", "r²SCAN+rVV10+SOC single point with density of states (10 atoms, 90 k-points, 720-point k-mesh for the density of states): 3.1 min on 16 vCPUs (Intel Xeon).", "Together these used 99 vCPU-minutes."]}}